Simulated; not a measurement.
{"formula": "Mg2Zn2In", "space_group": "Cmmm", "property": "plasma frequency and Fermi velocity", "method": {"name": "r²SCAN", "program": "The DFT code and BoltzTraP2 26.3.1", "known_error": "In our tests on 28 metals, its plasma frequencies missed the measured ones by 13% in the median and were mostly too high, most of all in the magnets Fe and FeSn, at 1.7 and 2.6 times the measured."}, "notes": ["BoltzTraP2 interpolated the bands from 908 irreducible k-points. The sums over the Fermi surface are at 300 K, without spin–orbit coupling. The plasma frequency is Drude's, unscreened. All electrons are taken to have one mean free path λ, which isn't calculated. Correlations that make electrons heavier are left out."], "structure": {"cell": {"a": 4.343, "b": 13.723, "c": 3.2}, "sites": [["Mg", "4i", 0, 0.1217, 0], ["Zn", "4j", 0, 0.2962, 0.5], ["In", "2c", 0.5, 0, 0.5]], "relaxed_in": "r²SCAN", "starting_structure": "a calculated one from the Alexandria database"}, "values": {"plasma_frequency_eV": 8.42, "rms_fermi_velocity_1e5_m_per_s": 12.8, "resistivity_times_mean_free_path_1e-16_ohm_m2": 9.3, "lowest_plasma_frequency_eV": 7.93, "highest_plasma_frequency_eV": 9.04, "resistivity_times_mean_free_path_along_best_axis_1e-16_ohm_m2": 8.39, "resistivity_times_mean_free_path_along_worst_axis_1e-16_ohm_m2": 10.0}, "ground_state": {"method": "r²SCAN", "program": "dft", "energy_above_hull_meV_per_atom": 56, "magnetic_order": "none"}, "notes_on_the_results": {"notes": ["The plasma frequency is 9.04 eV along c, 8.25 along b and 7.93 along a, with a root mean square of 8.42. On their own k-mesh, these sums have 0.31 states per eV and atom at the Fermi level.", "The resistivity times λ is 8.39 × 10⁻¹⁶ Ω m² along c, 9.65 along b and 10.0 along a, with a harmonic mean of 9.30."]}, "run_times": {"this_property": ["r²SCAN single point with band energies, 4 runs (5 atoms, 432 k-points): from 10 s (bands at 149 k-points) to 15 s (bands at 320 k-points) on 4 vCPUs (AMD EPYC), summing to 54 s.", "r²SCAN single point with band energies (5 atoms, 432 k-points, bands at 908 k-points): 10 s on 16 vCPUs (AMD EPYC).", "BoltzTraP2, band interpolation and Boltzmann transport, 3 runs (5 atoms, 6 bands): from 14 s (908 irreducible k-points) to 16 s (149 irreducible k-points) on 4 vCPUs, summing to 45 s.", "Together these used 9.3 vCPU-minutes."]}}